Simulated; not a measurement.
{"formula": "BaMgSnSb2", "space_group": "Cmc2_1", "property": "Seebeck coefficient against doping and temperature", "of": {"carriers": "holes"}, "method": {"name": "Boltzmann equation at a constant relaxation time, on HSE06's bands with spin–orbit coupling, as our own script fitted them to its levels and r²SCAN's", "program": "The DFT code and BoltzTraP2 26.3.1", "known_error": "In our tests on five undoped semimetals at 300 K, it had the wrong sign in two, and missed the measured coefficients by 8 to 79 μV/K, while it gave another, Fe₂VAl, a false gap of about 1 eV. In later tests with the DFT code on ScAs and WSi₂, whose bands overlap by over 1 eV, it had the right signs, and missed their small coefficients by up to 7 μV/K. Our only test on a doped crystal whose bands overlap by over 0.1 eV in r²SCAN was Cu₃SbSe₄, which is really a semiconductor, and there it missed measured coefficients by up to 370 μV/K. Our checks add no k-points between the lines that a note describes, so a value can occasionally be off by several times what they show, above all where many bands cross near an edge, as in a supercell."}, "notes": ["Each mass is that of one parabolic band with as many holes and the same conductivity or Seebeck coefficient. Those are of the holes alone, and count the undoped crystal's own among them.", "The values without an axis are for grains of all orientations side by side.", "While one sign of carrier conducts, the coefficient depends on how the relaxation time changes with energy, and not on its length. The second set of values has scattering in proportion to the density of states, which in doped crystals missed measurements by more, nearly always falling short, and sometimes had the wrong sign. Among undoped semimetals it had the measured sign in CoSi, NbP, NbAs, TaAs and ScAs, but on r²SCAN's bands not in Fe₂VAl.", "Doping only moves the Fermi level in the static crystal's bands, which is crude at 10²¹ per cm³. Phonon drag and polarons are left out, and whether the crystal can be so doped or so heated isn't calculated."], "caution": "Some of these results are doubtful; see the notes after them.", "structure": {"cell": {"a": 4.845, "b": 18.042, "c": 7.518}, "sites": [["Ba", "4a", 0, 0.186, 0], ["Mg", "4a", 0, 0.4005, 0.1082], ["Sn", "4a", 0, 0.0266, 0.3012], ["Sb", "4a", 0, 0.1722, 0.5026], ["Sb", "4a", 0, 0.4515, 0.4742]], "relaxed_in": "r²SCAN+rVV10", "starting_structure": "a calculated one from the Open Quantum Materials Database"}, "values": {"net_doping_per_cm3": [1e+18, 1e+19, 1e+20, 1e+21], "seebeck_coefficient_microvolt_per_K": {"300 K": [-3, -3, -1, 6], "600 K": [-8, -8, -5, 18], "900 K": [-15, -15, -10, 32]}, "seebeck_coefficient_with_scattering_by_density_of_states_microvolt_per_K": {"300 K": [-11, -12, -16, -10], "600 K": [-23, -23, -26, -8], "900 K": [-31, -31, -33, -7]}, "seebeck_coefficient_by_axis_microvolt_per_K": {"a": {"300 K": [-13, -13, -11, 10], "600 K": [-26, -26, -23, 25], "900 K": [-38, -38, -33, 38]}, "b": {"300 K": [18, 18, 12, -15], "600 K": [28, 27, 19, -28], "900 K": [27, 27, 21, -34]}, "c": {"300 K": [7, 7, 8, 7], "600 K": [11, 11, 13, 22], "900 K": [13, 13, 17, 39]}}, "conductivity_over_relaxation_time_1e18_per_ohm_m_s": {"300 K": [41, 41, 41, 42], "600 K": [42, 42, 42, 44], "900 K": [44, 44, 43, 47]}, "conductivity_over_relaxation_time_by_axis_1e18_per_ohm_m_s": {"a": {"300 K": [68, 68, 64, 56], "600 K": [71, 71, 67, 60], "900 K": [75, 75, 71, 66]}, "b": {"300 K": [14, 15, 16, 13], "600 K": [14, 14, 15, 13], "900 K": [13, 13, 14, 13]}, "c": {"300 K": [41, 41, 43, 57], "600 K": [42, 42, 43, 59], "900 K": [43, 43, 44, 61]}}, "undoped_seebeck_coefficient_microvolt_per_K": {"300 K": -3, "600 K": -8, "900 K": -15}, "undoped_seebeck_coefficient_with_scattering_by_density_of_states_microvolt_per_K": {"300 K": -11, "600 K": -23, "900 K": -31}, "undoped_seebeck_coefficient_by_axis_microvolt_per_K": {"a": {"300 K": -13, "600 K": -27, "900 K": -38}, "b": {"300 K": 19, "600 K": 28, "900 K": 27}, "c": {"300 K": 7, "600 K": 11, "900 K": 13}}, "undoped_conductivity_over_relaxation_time_1e18_per_ohm_m_s": {"300 K": 41, "600 K": 42, "900 K": 44}, "undoped_conductivity_over_relaxation_time_by_axis_1e18_per_ohm_m_s": {"a": {"300 K": 68, "600 K": 71, "900 K": 75}, "b": {"300 K": 14, "600 K": 14, "900 K": 13}, "c": {"300 K": 41, "600 K": 42, "900 K": 43}}, "undoped_carriers_of_each_sign_per_cm3": {"300 K": 2e+20, "600 K": 2.1e+20, "900 K": 2.4e+20}, "fermi_level_below_the_valence_band_top_eV": {"300 K": [0.33, 0.34, 0.38, 0.65], "600 K": [0.33, 0.33, 0.37, 0.65], "900 K": [0.32, 0.33, 0.36, 0.64]}, "conductivity_mass_in_electron_masses": {"300 K": [0.33, 0.34, 0.37, 0.75], "600 K": [0.37, 0.37, 0.4, 0.73], "900 K": [0.41, 0.42, 0.45, 0.72]}, "seebeck_mass_in_electron_masses": {"300 K": [0.35, 0.35, 0.35, 0.55], "600 K": [0.36, 0.36, 0.37, 0.64], "900 K": [0.39, 0.39, 0.4, 0.7]}, "highest_power_factor_over_relaxation_time_1e10_W_per_m_K2_s": {"300 K": 0.14, "600 K": 1.5, "900 K": 4.7}, "doping_at_that_power_factor_per_cm3": {"300 K": 1e+21, "600 K": 1e+21, "900 K": 1e+21}, "seebeck_coefficient_at_that_power_factor_microvolt_per_K": {"300 K": 6, "600 K": 18, "900 K": 32}, "overlap_of_these_bands_eV": 0.73}, "ground_state": {"method": "r²SCAN+rVV10", "program": "dft", "energy_above_hull_meV_per_atom": 78, "magnetic_order": "none"}, "notes_on_the_results": {"notes": ["The bands are r²SCAN's, corrected by a fit to HSE06's own levels at 54 k-points. Near the edges the fit misses a point that is left out of it by about 6 meV, on average.", "The bands have an overlap of 0.73 eV. A narrow gap or an overlap can change much with the method, and these results with it.", "Within 0.3 eV of their top, the valence bands have maxima at a point near k = (0.4, 0, 0) (2 valleys, in one spin–orbit branch) and at a point near k = (0.39, 0.01, 0) (2 valleys, in one spin–orbit branch, 0.05 eV lower). Here k is in the reciprocal axes of the conventional cell. Valleys with a barrier of under 15 meV between them count as one. Where the coupling parts the spins, a valley that is named for a point may lie beside it. Where two bands cross, the interpolation can make the crossing look like a valley.", "The sums count the calculated bands' states within 1.2 eV of the band edges, with BoltzTraP2's limit on the Fermi function's argument (fd._FD_XMAX) set to 60. For the second set, our script finds the mean squared velocity at each energy in bins of 0.005 meV, on up to eight randomly shifted k-meshes.", "BoltzTraP2 interpolated the bands from 1,279 k-points that symmetry leaves distinct, and misses further points near the edges by about 2 meV. The crystal's lattice planes lie up to 9.0 Å apart, so each k-point near a band edge was put on a line of 16 across the zone, at right angles to those planes. As a check, the sums were repeated with lines of half as many, and with a Fourier series that is smoother from one line to the next, and on a coarser mesh of the interpolated bands, each time with other random shifts. That changes the given tables of Seebeck coefficients and conductivities by 1% or less, with a coefficient's size taken as at least 86 μV/K and at most 500.", "If the real crystal has a gap, even HSE06 may leave it too narrow or closed, since the structure was relaxed without one, which can move the bonds that set it.", "The undoped crystal's own electrons and holes change the coefficient by 10 μV/K or more up to 10²¹ per cm³ at 300 K, up to 10²¹ at 600 K and up to 10²¹ at 900 K, and the second set's often at heavier doping and lower temperature too. Those values, of which some even have their sign reversed, hang on the overlap, and on giving electrons and holes the same relaxation time.", "The undoped values hang on the overlap, and the coefficient above all on the assumption that electrons and holes have the same relaxation time.", "The highest power factor is sought among the dopings of 10¹⁷ to 10²¹ per cm³ that give the coefficient the carriers' own sign, and leave the Fermi level within 0.5 eV of the overlap. At 300, 600 and 900 K it is still rising at one of those limits. At 300, 600 and 900 K its coefficient is under 100 μV/K in size, so the carriers' own conduction of heat would leave a poor thermoelectric."]}, "run_times": {"this_property": ["r²SCAN single point (10 atoms, 36 k-points): 11 s on 4 vCPUs (Intel Xeon).", "r²SCAN single point (10 atoms, 320 k-points): 25 s on 16 vCPUs (Intel Xeon).", "r²SCAN single point with band energies, 2 runs (10 atoms, 160 k-points): 35 s (bands at 152 k-points) and 43 s (bands at 419 k-points) on 16 vCPUs (Intel Xeon).", "r²SCAN single point with band energies (10 atoms, 160 k-points, bands at 19 k-points): 37 s on 4 vCPUs (Intel Xeon).", "r²SCAN+SOC single point with band energies, 11 runs (10 atoms, 162 k-points): from 39 s (bands at 85 k-points) to 2.6 min (bands at 99 k-points) on 16 vCPUs, summing to 19 min.", "Gaussian-process model of a hybrid's correction to the bands, 4 runs: 2 to 3 s each on 4 vCPUs (Intel Xeon), summing to 9 s.", "HSE06+SOC single point with band energies, 6 runs (10 atoms, 36 k-points, light settings): from 2.5 min (bands at 6 k-points) to 4.8 min (bands at 9 k-points) on 32 vCPUs (Intel Xeon), summing to 21 min.", "r²SCAN+SOC single point with band energies, 6 runs (10 atoms, 162 k-points, bands at 97 k-points): 99 s to 5.0 min each on 16 vCPUs (Intel Xeon), summing to 18 min.", "BoltzTraP2, band interpolation and Boltzmann transport, 4 runs (10 atoms, 18 bands): from 53 s to 98 s (both of those: 1,279 irreducible k-points) on 4 vCPUs (Intel Xeon), summing to 5.2 min.", "BoltzTraP2, band interpolation and search for valleys (10 atoms, 18 bands, 703 irreducible k-points): 24 s on 4 vCPUs (Intel Xeon).", "Together these used 22 vCPU-hours."]}}